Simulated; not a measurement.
{"series": "A free film of a compound in the phase non-polar orthorhombic (Pbcn) with (111) faces, 5 layers of cations thick, at its crystal's own lattice, with 1 × (HF taken up) on each face of the cell", "what_changes": "the compound", "about": "These values are gathered from the members' own records, and the series may have further members that aren't given here. A pair of members is compared in the methods that have both. The methods disagree on it if two put it in opposite orders, each by more than any stated margin, and it's otherwise too close to tell if one is within that margin. Signs are counted likewise. A percentage is null where the mean size is within the margin. Agreement between methods doesn't show that they're right.", "quantities": [{"quantity": "the mean surface energy of its two faces, against free HF at 0 K, in J/m²", "methods_and_checks": ["Single points, in VASP unless another code is named, on r²SCAN+rVV10 structures that the learned potential PET-MAD searched, at 0 K with static nuclei. One-shot HSE06 is HSE06's energy and levels on r²SCAN+rVV10's orbitals, without self-consistency. It hasn't been checked against measurements. A search with twice the effort, from another seed, found a lower form, by over 0.02 J/m², in 3 of 34 films with an ending or moved ions that keep their phase. The largest gain was 0.09 J/m², or 8% of their mean surface energy. The records give the forms so found, but a film with no such start may have missed as much."], "members": [{"member": "HfO2", "note": "A film that we count as having left this phase is 0.18 J/m² lower in r²SCAN+rVV10. Any faces with which it leaves its phase are passed over, so its faces needn't be those that it has at other thicknesses. The bare film that its change counts from is only metastable, 0.27 J/m² over one that has left the phase, in r²SCAN+rVV10.", "r²SCAN+rVV10": 0.8, "r²SCAN": 0.618, "PBEsol": 0.562, "LDA": 0.655, "one-shot HSE06": 0.549}, {"member": "ZrO2", "note": "A film that we count as having left this phase is 0.21 J/m² lower in r²SCAN+rVV10. ZrO2's free Pbcn crystal isn't quite a minimum in r²SCAN+rVV10. Any faces with which it leaves its phase are passed over, so its faces needn't be those that it has at other thicknesses. The bare film that its change counts from is only metastable, 0.29 J/m² over one that has left the phase, in r²SCAN+rVV10.", "r²SCAN+rVV10": 0.68, "r²SCAN": 0.542, "PBEsol": 0.472, "LDA": 0.513, "one-shot HSE06": 0.565}, {"member": "Hf0.5Zr0.5O2", "note": "A film that we count as having left this phase is 0.22 J/m² lower in r²SCAN+rVV10. Any faces with which it leaves its phase are passed over, so its faces needn't be those that it has at other thicknesses. The bare film that its change counts from is only metastable, 0.29 J/m² over one that has left the phase, in r²SCAN+rVV10.", "r²SCAN+rVV10": 0.746, "r²SCAN": 0.569, "PBEsol": 0.524, "LDA": 0.621, "one-shot HSE06": 0.511}], "agreement": {"margin": 0.02, "all methods": {"on_each_member's_sign": {"agree": 3, "disagree": 0}, "on_each_pair's_order": {"agree": 1, "disagree": 1, "too_close_to_tell": 1}}, "r²SCAN against r²SCAN+rVV10": {"on_each_member's_sign": {"agree": 3, "disagree": 0}, "on_each_pair's_order": {"agree": 3, "disagree": 0}, "mean_difference": -0.166, "mean_absolute_difference_as_percent_of_the_mean_size": 22.3, "mean_absolute_difference_in_changes_between_members_as_percent_of_their_mean_size": 36.7}, "PBEsol against r²SCAN+rVV10": {"on_each_member's_sign": {"agree": 3, "disagree": 0}, "on_each_pair's_order": {"agree": 3, "disagree": 0}, "mean_difference": -0.223, "mean_absolute_difference_as_percent_of_the_mean_size": 30.0, "mean_absolute_difference_in_changes_between_members_as_percent_of_their_mean_size": 25.0}, "LDA against r²SCAN+rVV10": {"on_each_member's_sign": {"agree": 3, "disagree": 0}, "on_each_pair's_order": {"agree": 3, "disagree": 0}, "mean_difference": -0.146, "mean_absolute_difference_as_percent_of_the_mean_size": 19.6, "mean_absolute_difference_in_changes_between_members_as_percent_of_their_mean_size": 35.0}, "one-shot HSE06 against r²SCAN+rVV10": {"on_each_member's_sign": {"agree": 3, "disagree": 0}, "on_each_pair's_order": {"agree": 1, "disagree": 1, "too_close_to_tell": 1}, "mean_difference": -0.2, "mean_absolute_difference_as_percent_of_the_mean_size": 27.0, "mean_absolute_difference_in_changes_between_members_as_percent_of_their_mean_size": 113.3}}}, {"quantity": "the film's energy over the compound's usual crystal, against free HF at 0 K, in meV per cation", "methods_and_checks": ["Single points, in VASP unless another code is named, on r²SCAN+rVV10 structures that the learned potential PET-MAD searched, at 0 K with static nuclei. One-shot HSE06 is HSE06's energy and levels on r²SCAN+rVV10's orbitals, without self-consistency. It hasn't been checked against measurements. A search with twice the effort, from another seed, found a lower form, by over 0.02 J/m², in 3 of 34 films with an ending or moved ions that keep their phase. The largest gain was 0.09 J/m², or 8% of their mean surface energy. The records give the forms so found, but a film with no such start may have missed as much."], "members": [{"member": "HfO2", "note": "A film that we count as having left this phase is 0.18 J/m² lower in r²SCAN+rVV10. Any faces with which it leaves its phase are passed over, so its faces needn't be those that it has at other thicknesses. The bare film that its change counts from is only metastable, 0.27 J/m² over one that has left the phase, in r²SCAN+rVV10.", "r²SCAN+rVV10": 360.5, "r²SCAN": 278.2, "PBEsol": 302.0, "LDA": 381.7, "one-shot HSE06": 230.2}, {"member": "ZrO2", "note": "A film that we count as having left this phase is 0.21 J/m² lower in r²SCAN+rVV10. ZrO2's free Pbcn crystal isn't quite a minimum in r²SCAN+rVV10. Any faces with which it leaves its phase are passed over, so its faces needn't be those that it has at other thicknesses. The bare film that its change counts from is only metastable, 0.29 J/m² over one that has left the phase, in r²SCAN+rVV10.", "r²SCAN+rVV10": 347.0, "r²SCAN": 288.9, "PBEsol": 301.6, "LDA": 352.5, "one-shot HSE06": 278.6}, {"member": "Hf0.5Zr0.5O2", "note": "A film that we count as having left this phase is 0.22 J/m² lower in r²SCAN+rVV10. Any faces with which it leaves its phase are passed over, so its faces needn't be those that it has at other thicknesses. The bare film that its change counts from is only metastable, 0.29 J/m² over one that has left the phase, in r²SCAN+rVV10.", "r²SCAN+rVV10": 357.1, "r²SCAN": 279.3, "PBEsol": 304.4, "LDA": 381.8, "one-shot HSE06": 236.3}], "agreement": {"margin": 3.0, "all methods": {"on_each_member's_sign": {"agree": 3, "disagree": 0}, "on_each_pair's_order": {"agree": 0, "disagree": 3}}, "r²SCAN against r²SCAN+rVV10": {"on_each_member's_sign": {"agree": 3, "disagree": 0}, "on_each_pair's_order": {"agree": 0, "disagree": 2, "too_close_to_tell": 1}, "mean_difference": -72.7, "mean_absolute_difference_as_percent_of_the_mean_size": 20.5, "mean_absolute_difference_in_changes_between_members_as_percent_of_their_mean_size": 179.3}, "PBEsol against r²SCAN+rVV10": {"on_each_member's_sign": {"agree": 3, "disagree": 0}, "on_each_pair's_order": {"agree": 0, "disagree": 0, "too_close_to_tell": 3}, "mean_difference": -52.2, "mean_absolute_difference_as_percent_of_the_mean_size": 14.7, "mean_absolute_difference_in_changes_between_members_as_percent_of_their_mean_size": 97.0}, "LDA against r²SCAN+rVV10": {"on_each_member's_sign": {"agree": 3, "disagree": 0}, "on_each_pair's_order": {"agree": 2, "disagree": 0, "too_close_to_tell": 1}, "mean_difference": 17.1, "mean_absolute_difference_as_percent_of_the_mean_size": 4.8, "mean_absolute_difference_in_changes_between_members_as_percent_of_their_mean_size": 142.2}, "one-shot HSE06 against r²SCAN+rVV10": {"on_each_member's_sign": {"agree": 3, "disagree": 0}, "on_each_pair's_order": {"agree": 0, "disagree": 3}, "mean_difference": -106.0, "mean_absolute_difference_as_percent_of_the_mean_size": 30.0, "mean_absolute_difference_in_changes_between_members_as_percent_of_their_mean_size": 458.5}}}, {"quantity": "the film's gap, in eV", "methods_and_checks": ["Single points, in VASP unless another code is named, on r²SCAN+rVV10 structures that the learned potential PET-MAD searched, at 0 K with static nuclei. One-shot HSE06 is HSE06's energy and levels on r²SCAN+rVV10's orbitals, without self-consistency. The crystals' ionisation energies in HSE06, one-shot or self-consistent, against 9 from photoemission on oxides and GaN: 7% off on average (our mark is 10%), and 3 are too large in size; the changes between them are 71% off (mark 50%), and 24 of 27 go the right way. This missed our marks. A search with twice the effort, from another seed, found a lower form, by over 0.02 J/m², in 3 of 34 films with an ending or moved ions that keep their phase. The largest gain was 0.09 J/m², or 8% of their mean surface energy. The records give the forms so found, but a film with no such start may have missed as much. With hydrogen on the faces, the levels depend on which of several nearly tied arrangements is lowest. In 33 of our first 94 watered films with several forms, those within 0.1 eV of each other differed by over 0.5 eV in the vacuum's step, and by up to 1.9 eV, or 30% of an ionisation energy. One-shot gaps are wider than self-consistent ones by 10% in TiO2, 32% in CeO2, and within 5% of them in our other compounds that had both."], "members": [{"member": "HfO2", "note": "A film that we count as having left this phase is 0.18 J/m² lower in r²SCAN+rVV10. Any faces with which it leaves its phase are passed over, so its faces needn't be those that it has at other thicknesses. The bare film that its change counts from is only metastable, 0.27 J/m² over one that has left the phase, in r²SCAN+rVV10.", "r²SCAN+rVV10": 5.02, "one-shot HSE06": 6.25}, {"member": "ZrO2", "note": "A film that we count as having left this phase is 0.21 J/m² lower in r²SCAN+rVV10. ZrO2's free Pbcn crystal isn't quite a minimum in r²SCAN+rVV10. Any faces with which it leaves its phase are passed over, so its faces needn't be those that it has at other thicknesses. The bare film that its change counts from is only metastable, 0.29 J/m² over one that has left the phase, in r²SCAN+rVV10.", "r²SCAN+rVV10": 4.27, "one-shot HSE06": 5.54}, {"member": "Hf0.5Zr0.5O2", "note": "A film that we count as having left this phase is 0.22 J/m² lower in r²SCAN+rVV10. Any faces with which it leaves its phase are passed over, so its faces needn't be those that it has at other thicknesses. The bare film that its change counts from is only metastable, 0.29 J/m² over one that has left the phase, in r²SCAN+rVV10.", "r²SCAN+rVV10": 4.81, "one-shot HSE06": 6.03}], "agreement": {"margin": 0.05, "one-shot HSE06 against r²SCAN+rVV10": {"on_each_member's_sign": {"agree": 3, "disagree": 0}, "on_each_pair's_order": {"agree": 3, "disagree": 0}, "mean_difference": 1.24, "mean_absolute_difference_as_percent_of_the_mean_size": 26.4, "mean_absolute_difference_in_changes_between_members_as_percent_of_their_mean_size": 6.7}}}, {"quantity": "the crystal's ionisation energy through the film's faces, as their mean, in eV", "methods_and_checks": ["Single points, in VASP unless another code is named, on r²SCAN+rVV10 structures that the learned potential PET-MAD searched, at 0 K with static nuclei. One-shot HSE06 is HSE06's energy and levels on r²SCAN+rVV10's orbitals, without self-consistency. The crystals' ionisation energies in HSE06, one-shot or self-consistent, against 9 from photoemission on oxides and GaN: 7% off on average (our mark is 10%), and 3 are too large in size; the changes between them are 71% off (mark 50%), and 24 of 27 go the right way. This missed our marks. A search with twice the effort, from another seed, found a lower form, by over 0.02 J/m², in 3 of 34 films with an ending or moved ions that keep their phase. The largest gain was 0.09 J/m², or 8% of their mean surface energy. The records give the forms so found, but a film with no such start may have missed as much. With hydrogen on the faces, the levels depend on which of several nearly tied arrangements is lowest. In 33 of our first 94 watered films with several forms, those within 0.1 eV of each other differed by over 0.5 eV in the vacuum's step, and by up to 1.9 eV, or 30% of an ionisation energy. One-shot gaps are wider than self-consistent ones by 10% in TiO2, 32% in CeO2, and within 5% of them in our other compounds that had both."], "members": [{"member": "HfO2", "note": "A film that we count as having left this phase is 0.18 J/m² lower in r²SCAN+rVV10. Any faces with which it leaves its phase are passed over, so its faces needn't be those that it has at other thicknesses. The bare film that its change counts from is only metastable, 0.27 J/m² over one that has left the phase, in r²SCAN+rVV10.", "r²SCAN+rVV10": 8.05, "one-shot HSE06": 8.78}, {"member": "ZrO2", "note": "A film that we count as having left this phase is 0.21 J/m² lower in r²SCAN+rVV10. ZrO2's free Pbcn crystal isn't quite a minimum in r²SCAN+rVV10. Any faces with which it leaves its phase are passed over, so its faces needn't be those that it has at other thicknesses. The bare film that its change counts from is only metastable, 0.29 J/m² over one that has left the phase, in r²SCAN+rVV10.", "r²SCAN+rVV10": 7.58, "one-shot HSE06": 8.33}, {"member": "Hf0.5Zr0.5O2", "note": "A film that we count as having left this phase is 0.22 J/m² lower in r²SCAN+rVV10. Any faces with which it leaves its phase are passed over, so its faces needn't be those that it has at other thicknesses. The bare film that its change counts from is only metastable, 0.29 J/m² over one that has left the phase, in r²SCAN+rVV10.", "r²SCAN+rVV10": 8.0, "one-shot HSE06": 8.75}], "agreement": {"margin": 0.05, "one-shot HSE06 against r²SCAN+rVV10": {"on_each_member's_sign": {"agree": 3, "disagree": 0}, "on_each_pair's_order": {"agree": 2, "disagree": 0, "too_close_to_tell": 1}, "mean_difference": 0.743, "mean_absolute_difference_as_percent_of_the_mean_size": 9.4, "mean_absolute_difference_in_changes_between_members_as_percent_of_their_mean_size": 4.3}}}, {"quantity": "the energy of the change from the bare film, against free HF at 0 K, in eV for each (HF taken up)", "methods_and_checks": ["Single points, in VASP unless another code is named, on r²SCAN+rVV10 structures that the learned potential PET-MAD searched, at 0 K with static nuclei. One-shot HSE06 is HSE06's energy and levels on r²SCAN+rVV10's orbitals, without self-consistency. It hasn't been checked against measurements. A search with twice the effort, from another seed, found a lower form, by over 0.02 J/m², in 3 of 34 films with an ending or moved ions that keep their phase. The largest gain was 0.09 J/m², or 8% of their mean surface energy. The records give the forms so found, but a film with no such start may have missed as much."], "members": [{"member": "HfO2", "note": "A film that we count as having left this phase is 0.18 J/m² lower in r²SCAN+rVV10. Any faces with which it leaves its phase are passed over, so its faces needn't be those that it has at other thicknesses. The bare film that its change counts from is only metastable, 0.27 J/m² over one that has left the phase, in r²SCAN+rVV10.", "r²SCAN+rVV10": -2.724, "r²SCAN": -2.614, "PBEsol": -2.429, "LDA": -2.752, "one-shot HSE06": -2.421}, {"member": "ZrO2", "note": "A film that we count as having left this phase is 0.21 J/m² lower in r²SCAN+rVV10. ZrO2's free Pbcn crystal isn't quite a minimum in r²SCAN+rVV10. Any faces with which it leaves its phase are passed over, so its faces needn't be those that it has at other thicknesses. The bare film that its change counts from is only metastable, 0.29 J/m² over one that has left the phase, in r²SCAN+rVV10.", "r²SCAN+rVV10": -2.571, "r²SCAN": -2.349, "PBEsol": -2.312, "LDA": -2.83, "one-shot HSE06": -1.969}, {"member": "Hf0.5Zr0.5O2", "note": "A film that we count as having left this phase is 0.22 J/m² lower in r²SCAN+rVV10. Any faces with which it leaves its phase are passed over, so its faces needn't be those that it has at other thicknesses. The bare film that its change counts from is only metastable, 0.29 J/m² over one that has left the phase, in r²SCAN+rVV10.", "r²SCAN+rVV10": -2.617, "r²SCAN": -2.512, "PBEsol": -2.344, "LDA": -2.663, "one-shot HSE06": -2.347}], "agreement": {"margin": 0.03, "all methods": {"on_each_member's_sign": {"agree": 3, "disagree": 0}, "on_each_pair's_order": {"agree": 1, "disagree": 2}}, "r²SCAN against r²SCAN+rVV10": {"on_each_member's_sign": {"agree": 3, "disagree": 0}, "on_each_pair's_order": {"agree": 3, "disagree": 0}, "mean_difference": 0.146, "mean_absolute_difference_as_percent_of_the_mean_size": 5.5, "mean_absolute_difference_in_changes_between_members_as_percent_of_their_mean_size": 76.5}, "PBEsol against r²SCAN+rVV10": {"on_each_member's_sign": {"agree": 3, "disagree": 0}, "on_each_pair's_order": {"agree": 3, "disagree": 0}, "mean_difference": 0.276, "mean_absolute_difference_as_percent_of_the_mean_size": 10.5, "mean_absolute_difference_in_changes_between_members_as_percent_of_their_mean_size": 23.5}, "LDA against r²SCAN+rVV10": {"on_each_member's_sign": {"agree": 3, "disagree": 0}, "on_each_pair's_order": {"agree": 1, "disagree": 2}, "mean_difference": -0.111, "mean_absolute_difference_as_percent_of_the_mean_size": 4.2, "mean_absolute_difference_in_changes_between_members_as_percent_of_their_mean_size": 151.0}, "one-shot HSE06 against r²SCAN+rVV10": {"on_each_member's_sign": {"agree": 3, "disagree": 0}, "on_each_pair's_order": {"agree": 3, "disagree": 0}, "mean_difference": 0.392, "mean_absolute_difference_as_percent_of_the_mean_size": 14.9, "mean_absolute_difference_in_changes_between_members_as_percent_of_their_mean_size": 217.0}}}, {"quantity": "the mean surface stress, in N/m", "methods_and_checks": ["Single points, in VASP unless another code is named, on r²SCAN+rVV10 structures that the learned potential PET-MAD searched, at 0 K with static nuclei. One-shot HSE06 is HSE06's energy and levels on r²SCAN+rVV10's orbitals, without self-consistency. It hasn't been checked against measurements. A search with twice the effort, from another seed, found a lower form, by over 0.02 J/m², in 3 of 34 films with an ending or moved ions that keep their phase. The largest gain was 0.09 J/m², or 8% of their mean surface energy. The records give the forms so found, but a film with no such start may have missed as much."], "members": [{"member": "HfO2", "note": "A film that we count as having left this phase is 0.18 J/m² lower in r²SCAN+rVV10. Any faces with which it leaves its phase are passed over, so its faces needn't be those that it has at other thicknesses. The bare film that its change counts from is only metastable, 0.27 J/m² over one that has left the phase, in r²SCAN+rVV10.", "r²SCAN+rVV10": 1.4}, {"member": "ZrO2", "note": "A film that we count as having left this phase is 0.21 J/m² lower in r²SCAN+rVV10. ZrO2's free Pbcn crystal isn't quite a minimum in r²SCAN+rVV10. Any faces with which it leaves its phase are passed over, so its faces needn't be those that it has at other thicknesses. The bare film that its change counts from is only metastable, 0.29 J/m² over one that has left the phase, in r²SCAN+rVV10.", "r²SCAN+rVV10": 3.64}, {"member": "Hf0.5Zr0.5O2", "note": "A film that we count as having left this phase is 0.22 J/m² lower in r²SCAN+rVV10. Any faces with which it leaves its phase are passed over, so its faces needn't be those that it has at other thicknesses. The bare film that its change counts from is only metastable, 0.29 J/m² over one that has left the phase, in r²SCAN+rVV10.", "r²SCAN+rVV10": 1.42}]}]}